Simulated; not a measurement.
{"formula": "BaVSe3", "space_group": "Cmc2_1", "property": "orbital make-up of the electronic states", "method": {"name": "r²SCAN+rVV10, with Löwdin's projections of the states", "program": "our DFT code", "known_error": "In our tests on 61 crystals, our DFT code and VASP agreed within 0.05 eV on a centre and 1 point on a share nine times in ten, but another choice of orbitals often changes a share by 10 to 60% of itself, and typically moves a centre by 0.1 eV, or by 0.3 for an early metal's d and 0.7 for a metal's p."}, "notes": ["Our DFT code projects the states on free atoms' orbitals, made orthogonal by Löwdin's method, and our own script averages over energy, so counts and shares are approximate.", "A shell's centre is the mean energy of the middle 80% of its filled states, over all its element's atoms, and its marks are the means around their 10% and 90% points. Its count includes its share of the bonds, so a formally empty shell has one too.", "Energies are from the Fermi level, and states are counted down to −17 eV. A shell may have gaps between its marks, so its centre is a mean and needn't be a level. Weight in a distant band can pull a mark far out, and the centre too.", "Densities of states are of both spins, and are converged to about 5%, except beside narrow peaks and in dips. Those at the Fermi level are averaged over about 0.1 eV, so beside a steep edge they take in its tail.", "The rest of the states lies in shells that aren't named, such as most elements' outer s, or in no orbital, as between the atoms. Most metals' empty p shells aren't projected on, so their neighbours' counts and shares take in part of that weight.", "The empty d shell of Ba is projected on for the shares, and not for the counts.", "The d shell of Ba is wide enough to take in part of the neighbours' states, so its weight at the Fermi level can be too high.", "These states are calculated without spin–orbit coupling, which would split Ba 5p and Se 4p.", "The remaining notes are on the crystal's structure and ground state.", "r²SCAN+rVV10 can give a metal moments that are too large, or that the real one lacks, and can choose the wrong order."], "caution": "The crystal's structure or ground state is in some doubt; see the notes after the results.", "structure": {"cell": {"a": 7.103, "b": 11.937, "c": 5.901}, "sites": [["Ba", "4a", 0, 0.1613, 0], ["V", "4a", 0, 0.4717, 0.2717], ["Se", "4a", 0, 0.3235, 0.5162], ["Se", "8b", 0.2445, 0.4179, 0.9889]], "relaxed_in": "r²SCAN+rVV10", "starting_structure": "a calculated one from the Open Quantum Materials Database"}, "values": {"filled_shells": {"Ba 5p": {"electrons_per_atom": 6.0, "centre_eV": -13.48, "lower_mark_eV": -14.1, "upper_mark_eV": -12.7}, "V 3d": {"electrons_per_atom": 3.8, "centre_eV": -2.46, "lower_mark_eV": -5.4, "upper_mark_eV": -0.5}, "Se 4p": {"electrons_per_atom": 4.8, "centre_eV": -2.92, "lower_mark_eV": -4.7, "upper_mark_eV": -1.0}}, "states_at_the_fermi_level_per_eV_per_atom": 0.043, "mean_states_per_eV_per_atom_in_ranges_from_the_fermi_level": {"−1.5 to 0 eV": 0.53, "−0.3 to 0 eV": 0.17, "0 to 0.3 eV": 0.24, "0 to 1.5 eV": 0.51}, "shares_at_the_fermi_level_percent": {"V 3d": 51, "Se 4p": 41, "Ba 5d": 4, "the rest": 4}, "states_at_the_fermi_level_per_eV_per_atom_of_its_element": {"Ba 5d": 0.009, "V 3d": 0.11, "Se 4p": 0.029}}, "ground_state": {"method": "r²SCAN+rVV10", "program": "our DFT code", "energy_above_hull_meV_per_atom": 0, "magnetic_order": "ferromagnetic"}, "notes_on_the_results": {"notes": ["Within 1.5 eV of the Fermi level the density of states, per eV and atom and averaged over about 0.1 eV, is highest (0.98) at +1.40 eV. Within 1.5 eV of the Fermi level it is lowest (0.040) at −0.05 eV.", "The remaining notes are on the crystal's structure and ground state.", "The ground state's bands, in r²SCAN+rVV10, touch or overlap only slightly, and that functional can close a real gap."]}, "run_times": {"this_property": ["Our DFT code, r²SCAN+rVV10 single point with density of states, 2 runs (10 atoms, 6×6×6 k-mesh, 11×11×11 k-mesh for the density of states, spin-polarised): 1.9 min each on 16 vCPUs (AMD EPYC).", "Of these, the runs added for the analysis of the shells (methods run: r²SCAN+rVV10) used 31 vCPU-minutes.", "Of these, the runs added for the analysis of the Fermi level (methods run: r²SCAN+rVV10) used 30 vCPU-minutes.", "A calculation may also rest on runs that weren't added for it."]}}